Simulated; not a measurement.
{"formula": "La3Au2", "space_group": "C2/m", "property": "plasma frequency and Fermi velocity", "method": {"name": "r²SCAN", "program": "The DFT code and BoltzTraP2 26.3.1", "known_error": "In our tests on 28 metals, its plasma frequencies missed the measured ones by 13% in the median and were mostly too high, most of all in the magnets Fe and FeSn, at 1.7 and 2.6 times the measured."}, "notes": ["BoltzTraP2 interpolated the bands from 2886 irreducible k-points. The sums over the Fermi surface are at 300 K, without spin–orbit coupling. The plasma frequency is Drude's, unscreened. All electrons are taken to have one mean free path λ, which isn't calculated. Correlations that make electrons heavier are left out.", "These are the figures of the magnetic order that is given, and can change much with that order."], "caution": "The crystal's structure or ground state is in some doubt; see the notes after the results.", "structure": {"cell": {"a": 12.42, "b": 4.068, "c": 7.304, "beta": 123.52}, "sites": [["La", "2a", 0, 0, 0], ["La", "4i", 0.1942, 0, 0.7002], ["Au", "4i", 0.486, 0, 0.6858]], "relaxed_in": "r²SCAN", "starting_structure": "a calculated one from the Alexandria database"}, "values": {"plasma_frequency_eV": 3.06, "rms_fermi_velocity_1e5_m_per_s": 3.32, "resistivity_times_mean_free_path_1e-16_ohm_m2": 18.4, "lowest_plasma_frequency_eV": 2.63, "highest_plasma_frequency_eV": 3.31, "resistivity_times_mean_free_path_along_best_axis_1e-16_ohm_m2": 16.4, "resistivity_times_mean_free_path_along_worst_axis_1e-16_ohm_m2": 23.0}, "ground_state": {"method": "r²SCAN", "program": "dft", "energy_above_hull_meV_per_atom": 78, "magnetic_order": "antiferromagnetic"}, "notes_on_the_results": {"notes": ["The plasma frequency is 3.31 eV along b, 3.19 at 6° from c and 2.63 at 6° from the normal to the bc plane, with a root mean square of 3.06. On their own k-mesh, these sums have 1.00 states per eV and atom at the Fermi level.", "The resistivity times λ is 16.4 × 10⁻¹⁶ Ω m² along b, 16.9 at 6° from c and 23.0 at 6° from the normal to the bc plane, with a harmonic mean of 18.4.", "The remaining notes are on the crystal's structure and ground state.", "Another structure of this formula, one built by analogy with a form of Y₃Au₂, in space group P4/mbm, lies 42 meV per atom below the crystal.", "Only some starts reach its moments, and DFT often gives such a metal moments that the real one lacks, so this one's may not be real."]}, "run_times": {"this_property": ["r²SCAN single point with band energies, 9 runs (5 atoms, 576 k-points, spin-polarised): from 53 s (bands at 148 k-points) to 2.4 min (bands at 1,009 k-points) on 16 vCPUs (Intel Xeon), summing to 14 min.", "BoltzTraP2, band interpolation and Boltzmann transport, 4 runs (5 atoms, 10 bands): from 5 s (148 irreducible k-points) to 50 s (2,886 irreducible k-points) on 4 vCPUs (AMD EPYC), summing to 69 s.", "Together these used 3.7 vCPU-hours."]}}